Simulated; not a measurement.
{"formula": "SbAsP2", "space_group": "Cm", "property": "Raman spectrum", "method": {"name": "harmonic modes at Γ, from force constants by displacements in r²SCAN+rVV10, and Born charges and Raman tensors by perturbation theory in r²SCAN, with Placzek's formula for a powder's areas at 532 nm and 300 K, off resonance", "program": "The DFT code, with our own scripts for the modes, their symmetries and their areas", "known_error": "In our tests on 40 insulators, half of 110 measured Raman lines were met within 1.4%, and nine in ten within 7%."}, "notes": ["Strongest means of largest area. Widths aren't calculated, and a narrow line may stand taller.", "Only a few kinds of bond are examined in naming a mode's motion, so it may also stretch others.", "Polar modes are given at their transverse frequencies, with only the Raman area that is scattered within about 15 cm⁻¹ of those. Their longitudinal and oblique waves scatter at other frequencies, and are left out of the lines, the total and the shares.", "Stability away from Γ wasn't calculated.", "The values leave out spin–orbit coupling."], "caution": "Some of these results are doubtful; see the notes after them.", "structure": {"cell": {"a": 11.224, "b": 3.666, "c": 4.533, "beta": 91.51}, "sites": [["Sb", "2a", 0, 0, 0], ["As", "2a", 0.2317, 0, 0.1912], ["P", "2a", 0.5307, 0, 0.6198], ["P", "2a", 0.7229, 0, 0.5332]], "relaxed_in": "r²SCAN+rVV10", "starting_structure": "a calculated one from the Alexandria database"}, "values": {"lines_allowed_by_symmetry": 9, "strongest_line_cm-1": null, "strongest_line_percent_of_area": null, "strongest_line_efficiency_1e-9_per_cm_per_sr": null, "total_efficiency_1e-9_per_cm_per_sr": null, "lines": [{"frequency_cm-1": 104, "symmetry": "A″", "area_percent_of_strongest": null, "kinetic_energy_and_motion": "As 46%, Sb 39%, P 16%"}, {"frequency_cm-1": 109, "symmetry": "A′", "area_percent_of_strongest": null, "kinetic_energy_and_motion": "P 71%, Sb 17%"}, {"frequency_cm-1": 125, "symmetry": "A′", "area_percent_of_strongest": null, "kinetic_energy_and_motion": "Sb 40%, As 40%, P 20%"}, {"frequency_cm-1": 188, "symmetry": "A′", "area_percent_of_strongest": null, "kinetic_energy_and_motion": "As 64%, Sb 35%"}, {"frequency_cm-1": 284, "symmetry": "A″", "area_percent_of_strongest": null, "kinetic_energy_and_motion": "P 74%, As 20%"}, {"frequency_cm-1": 306, "symmetry": "A″", "area_percent_of_strongest": null, "kinetic_energy_and_motion": "P 87%"}, {"frequency_cm-1": 317, "symmetry": "A′", "area_percent_of_strongest": null, "kinetic_energy_and_motion": "P 84%"}, {"frequency_cm-1": 343, "symmetry": "A′", "area_percent_of_strongest": null, "kinetic_energy_and_motion": "P 77%, As 23%"}, {"frequency_cm-1": 436, "symmetry": "A′", "area_percent_of_strongest": null, "kinetic_energy_and_motion": "P 99%; stretches P–P"}], "optical_modes_by_where_symmetry_allows_them": {"Raman and infrared": "6A′ + 3A″"}, "mean_electronic_permittivity": 19.1}, "ground_state": {"method": "r²SCAN+rVV10", "program": "dft", "energy_above_hull_meV_per_atom": 69, "magnetic_order": "none"}, "notes_on_the_results": {"notes": ["In r²SCAN+rVV10 the crystal has almost no gap, so any laser would be in resonance.", "In r²SCAN+rVV10 the least direct gap is only 0.38 eV, under our limit of 0.7 eV, below which a response of third order depends strongly on the gap, and may not be converged. So the lines' areas are unsettled, and nothing that rests on them counts as a value.", "By the unsettled areas, the line of largest area, at 109 cm⁻¹ and of symmetry A′, has an efficiency of 2195615 × 10⁻⁹ per cm and steradian, and 66% of the area of all the transverse lines. Together, they have 3315482 × 10⁻⁹ per cm and steradian.", "For the three strongest lines by the unsettled areas, the sites with at least 15% of the kinetic energy are: P1 (38%), P2 (33%) and Sb (17%) in the A′ line at 109 cm⁻¹; As (64%) and Sb (35%) in the A′ line at 188 cm⁻¹; P2 (50%) and P1 (49%) in the A′ line at 436 cm⁻¹. An element's sites are numbered in the structure's order.", "With a least direct gap of only 0.38 eV in r²SCAN+rVV10, the Raman strengths are rough, and in our test a gap of 1.2 eV gave ZnO the wrong strongest line. They grow fast as a gap narrows, so any error in the gap shows in them, and a laser of 2.33 eV that is near the real gap, or above it, gives other strengths, by resonance.", "The remaining notes are on the crystal's structure and ground state.", "In r²SCAN+rVV10, a gap as narrow as this crystal's is often half the real one, or less."]}, "run_times": {"this_property": ["r²SCAN+rVV10 finite-difference Γ-point phonons with their ground state (4 atoms, 400 k-points): 43 s on 16 vCPUs (Intel Xeon).", "r²SCAN DFPT permittivity and Born charges with their ground state (4 atoms, 400 k-points, 3,840-point k-mesh for the density and further k-points of its own for the field's response): 2.8 min on 16 vCPUs (Intel Xeon).", "r²SCAN DFPT Raman tensors and χ⁽²⁾ with their ground state (4 atoms, 245 k-points, 3,328-point k-mesh for the density and further k-points of its own for the field's response): 10 min on 16 vCPUs (AMD EPYC).", "Together these used 3.7 vCPU-hours."]}}